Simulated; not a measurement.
{"formula": "ScP2S6", "space_group": "R3", "property": "lattice thermal conductivity", "of": {"temperature_K": 300}, "method": {"name": "the phonons' Boltzmann equation with three-phonon, four-phonon and isotope scattering but none by electrons, and wave-like tunnelling between branches, on forces from r²SCAN+rVV10", "program": "The DFT code, phono3py 4.13 and FourPhonon 1.3, with our own scripts for the force constants", "known_error": "In our test on six metals, against the lattice's part in published calculations that have the electrons' scattering, three came within 15% and three were about 2 to 4 times too high, and four carbides and nitrides that we checked for their high values were 4 to 9 times too high."}, "notes": ["The crystal is taken as perfectly ordered, and any mixing of its elements on one kind of site, as in a solid solution, would usually lower the conductivity, and greatly if their masses differ widely.", "The conductivity is a mean over directions, for the perfect lattice as it is at 0 K, whether or not that survives to this temperature.", "The force constants were fitted to the forces in 158 randomly displaced supercells, without the long-range forces of Born charges, which need a gap.", "Across weak bonds the value is the least sure: in three layered crystals, other random supercells moved it by 11 to 24%, and the ratio of the best direction to the worst by up to 37%.", "The strongest bonds set the cubic forces' share, which says little of a loosely held atom.", "The carriers' medians are weighted by the heat that each mode carries, and that of the free path needn't be the product of the other two. These medians follow whichever modes still carry the heat, so more scattering can raise them.", "The carriers' speed along a direction is only its part that way, and the figures that name no direction are of the mean.", "Branches are counted from the lowest at each wavevector.", "The phonons' mesh has 1,089 wavevectors, and a listed mode's share of the heat is that of all its equivalent wavevectors together. The modes nearest Γ also stand for the longer waves that the mesh misses, so their shares, and those of the lowest frequencies, depend on the mesh.", "Tunnelling between branches is in the conductivity, and is left out of the shares of the heat and of the medians.", "An element's sites are numbered in the order in which the structure lists them.", "The heat capacity and the diffusivity too are the vibrations' alone.", "The supercells' electrons are smeared by 0.2 eV, which weakens any anomaly that comes from the Fermi surface.", "Wavevectors q are in the reciprocal axes of the conventional cell."], "structure": {"cell": {"a": 6.071, "c": 19.154}, "sites": [["Sc", "3a", 0, 0, 0], ["P", "3a", 0, 0, 0.2731], ["P", "3a", 0, 0, 0.393], ["S", "9b", 0.0184, 0.3389, 0.0857], ["S", "9b", 0.0214, 0.6844, 0.9134]], "relaxed_in": "r²SCAN+rVV10", "starting_structure": "a calculated one from the Alexandria database"}, "values": {"conductivity_W_per_m_K": 3.0, "conductivity_by_axis_W_per_m_K": {"a": 3.9, "b": 3.9, "c": 1.3}, "isotopically_pure_conductivity_W_per_m_K": 3.0, "conductivity_in_100_nm_grains_W_per_m_K": 2.1, "conductivity_by_axis_within_one_100_nm_grain_W_per_m_K": {"a": 2.8, "b": 2.8, "c": 0.83}, "frequency_below_which_heat_is_carried_in_100_nm_grains_cm-1": {"50%": 50, "90%": 108}, "percent_of_heat_by_the_lowest_three_branches_in_100_nm_grains": 86, "lattice_thermal_diffusivity_mm2_per_s": 1.9, "isochoric_heat_capacity_MJ_per_m3_K": 1.57, "heat_carriers": {"median_free_path_nm": 33, "median_speed_km_per_s": 2.4, "median_lifetime_ps": 13, "percent_of_heat_capacity_that_carries_half_the_heat": 1.3}, "heat_carriers_along_the_best_direction": {"median_speed_km_per_s": 1.9, "median_lifetime_ps": 12, "percent_of_heat_capacity_that_carries_half_the_heat": 0.84}, "heat_carriers_along_the_worst_direction": {"median_speed_km_per_s": 1.8, "median_lifetime_ps": 20, "percent_of_heat_capacity_that_carries_half_the_heat": 0.21}, "frequency_below_which_heat_is_carried_cm-1": {"50%": 41, "90%": 84}, "percent_of_heat_by_frequency_cm-1": {"0 to 20": 10, "20 to 40": 38, "40 to 60": 28, "60 to 80": 12, "80 to 100": 4, "100 to 120": 2, "120 to 140": 2, "over 140": 4}, "percent_of_heat_by_branch": {"1": 27, "2": 30, "3": 33, "4": 2, "5": 1, "6": 1, "7 to 27": 5}, "modes_that_carry_the_most_heat": [{"branch": 3, "at": "q = (1/11, 0, 0)", "equivalent_wavevectors": 6, "frequency_cm-1": 27, "speed_km_per_s": 4.7, "lifetime_ps": 39, "percent_of_heat": 5.7}, {"branch": 2, "at": "q = (1/11, 0, 0)", "equivalent_wavevectors": 6, "frequency_cm-1": 15, "speed_km_per_s": 2.6, "lifetime_ps": 76, "percent_of_heat": 3.5}, {"branch": 3, "at": "q = (1/11, 0, 1/3)", "equivalent_wavevectors": 6, "frequency_cm-1": 30, "speed_km_per_s": 4.2, "lifetime_ps": 25, "percent_of_heat": 2.6}, {"branch": 3, "at": "q = (0, 1/11, 1/3)", "equivalent_wavevectors": 6, "frequency_cm-1": 30, "speed_km_per_s": 4.2, "lifetime_ps": 24, "percent_of_heat": 2.6}, {"branch": 1, "at": "q = (1/11, 0, 1/3)", "equivalent_wavevectors": 6, "frequency_cm-1": 17, "speed_km_per_s": 2.7, "lifetime_ps": 44, "percent_of_heat": 1.9}, {"branch": 1, "at": "q = (0, 1/11, 1/3)", "equivalent_wavevectors": 6, "frequency_cm-1": 17, "speed_km_per_s": 2.5, "lifetime_ps": 48, "percent_of_heat": 1.9}, {"branch": 2, "at": "q = (1/11, 0, 1/3)", "equivalent_wavevectors": 6, "frequency_cm-1": 21, "speed_km_per_s": 2.7, "lifetime_ps": 42, "percent_of_heat": 1.8}, {"branch": 2, "at": "q = (0, 1/11, 1/3)", "equivalent_wavevectors": 6, "frequency_cm-1": 21, "speed_km_per_s": 2.6, "lifetime_ps": 43, "percent_of_heat": 1.8}], "heat_capacity_weighted_anharmonic_linewidth_percent_of_frequency": 1.8, "cubic_forces_at_classical_thermal_displacements_percent_of_harmonic": 20, "four_phonon_percent_of_heat_carrying_phonons_scattering": 6, "tunnelling_percent_of_conductivity": 3}, "ground_state": {"method": "r²SCAN+rVV10", "program": "dft", "energy_above_hull_meV_per_atom": 96, "magnetic_order": "none"}, "notes_on_the_results": {"notes": ["In r²SCAN+rVV10 the crystal has no gap, or one of under 0.1 eV. Heat that electrons carry, which is most of a good metal's, is left out, and so is their scattering of phonons. In our test, InAs, InSb and black phosphorus, whose calculated gaps are under 0.1 eV, came within 13% of their measured conductivities. Cu, TiC and θ-TaN came within 15% of the lattice's part in published calculations that have that scattering, but W was 4 times as high. Al was about 2 to 3.5 times as high as published even without it. TiN, HfN, TaC and NbC, which were checked for their high values, were 4 to 9 times as high as published lattice parts.", "The conductivity would be 7% higher without four-phonon scattering, and 2% lower in the relaxation-time approximation.", "Our own correction for the longest sound waves, which phono3py's mesh samples poorly, gives 10% of the conductivity.", "The grains' walls are taken to scatter every phonon. The conductivity in grains includes 0.10 W/(m K) of tunnelling, which was calculated again with the walls' scattering added to the modes' widths. The values by axis within one grain include tunnelling.", "Tunnelling isn't calculated again for the mean values without four-phonon scattering and with one isotope of each element, but is held at 0.10 W/(m K).", "By the fitted force constants, the lowest optical mode at Γ is 98 cm⁻¹, with 90% of its kinetic energy on S (50% on S2 and 40% on S1); and the lowest mode of the waves that double the cell, at q = (0, 0, 3/2), is 28 cm⁻¹, moving the atoms mostly perpendicular to c, with 63% of its kinetic energy on S (34% on S2 and 30% on S1), 21% on P (11% on P1 and 10% on P2) and 16% on Sc. Under 40 cm⁻¹ the fit can be off by tens of cm⁻¹, and can hide a weak instability. A mode can be low because its atoms are heavy, so these shares needn't show which atom is held most loosely.", "A separate calculation of its harmonic spectrum, by frozen waves, found no imaginary mode at its own wavevectors."]}, "run_times": {"this_property": ["Drawing of randomly displaced supercells: 1 s on 4 vCPUs (Intel Xeon).", "r²SCAN+rVV10 single point, 162 runs: from 6 s (27 atoms, 32 k-points) to 68 s (36 atoms, 24 k-points) on 16 vCPUs, summing to 43 min.", "phono3py and FourPhonon, phonon Boltzmann transport with three-phonon scattering and randomly sampled four-phonon processes, after a fit of force constants to given forces (9 atoms, 1,089 three-phonon q-points): 3.6 min on 16 vCPUs (AMD EPYC).", "Together these used 13 vCPU-hours."]}}